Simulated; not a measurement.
{"what": "The passage of one Sc atom through monolayer 1H-WSe₂ with a vacancy of one W and all its six Se neighbours.", "series": ["Metals through monolayer 1H-WSe₂ with a vacancy of one W and all its six Se neighbours (the metal changes)", "Sc through openings in monolayer 1H-WSe₂ (the opening changes)"], "method": "Plane-wave PAW DFT in our DFT code, with a smooth cutoff about 450 eV, Gaussian smearing of 0.01 eV, a dipole correction and a search for lower electronic states at each minimum and top. Structures, and every value that names no other method, are from r²SCAN+rVV10 on Γ alone, at its own lattice constant. The values of HSE06+rVV10, rev-vdW-DF2, RPBE are single points at those structures, and not their own minima or saddles. HSE06's rVV10 has our DFT code's own fitted damping. RPBE has no dispersion. Each value under energies includes the change that r²SCAN+rVV10 gave on a Γ-centred 3×3 k-mesh. The periodic cell is neutral, with one guest, and the sheet free-standing, with no substrate, metal film or field. Energies are static, with no zero-point or thermal terms, and with collinear spin and no spin–orbit coupling.", "search": "The learned potential PET-MAD-S 1.6 proposed the structures: it dropped the atom on up to ten spots of each face (or of one, where they're alike) and put it at 16 random places in the sheet, all within 3.9 Å of the defect's middle. The minima and tops given here were then relaxed in r²SCAN+rVV10, with every atom free and the cell fixed, the tops by a climbing elastic band. The atom was also dropped into the widest channel in r²SCAN+rVV10 itself. The path is the lowest over all those hops, which may be joined through copies by symmetry. Hops that looked far lower than the highest weren't climbed. No path was tried on which the atom stays behind in place of one of the sheet's, so a lower route may exist. The landings and the path were chosen on the coarser k-mesh. In choosing the deepest minimum, one more within 0.15 eV of the lowest was also compared on the finer one.", "lab_check": "The barriers are unchecked, as we found no measured one for a metal's passage through a known opening. Against related measurements, mostly on supported sheets or bulk crystals, r²SCAN+rVV10 missed two of our marks. Taking a top under the free atom's energy plus 0.3 eV as passable, it gave 4 of 5 reported outcomes (3 of them inferred with DFT's help), but not the only one that was blocked, Au at bilayer silica. For K on graphene it gave a binding 46% (0.46 eV) stronger, and a height just over 7% lower, than those on graphite, against marks of 25% and 7%. It met our marks on 6 bond lengths in graphene's holes (1.2% off on average; 4 are EXAFS fits of N-doped carbon powders) and on adatoms' sites and magnetism (5 of 6 right, but not Co's site).", "known_errors": "The search can miss a lower path or minimum. A second one, with other random starts and twice the effort, moved 5 of 58 random cases' barriers by over 0.1 eV: one down by 0.4 eV (53%), and four up by 8 to 14%. Another learned potential led DFT to a barrier over 0.1 eV lower in 2 of 27 (by 4 to 5%), and to such a deeper minimum in 1 of 28 (by 7% of its binding). Cells about twice as large moved 10 barriers by 0.05 eV on average (1.5% of their mean, but 45% of the smallest), and their binding energies by up to 7%, though the cases that depend most on the k-mesh weren't among them. In 4 cases VASP, on the same structures, differed by up to 0.02 eV in the barrier (at most 8%) and up to 0.13 eV in the binding energy (29% of that one).", "definitions": "A minimum counts if the guest has pulled none of the sheet's atoms from its place and lies within 4.7 Å of the defect's axis, or else only where no other was found. A landing is the lowest such one that an atom dropped from that side relaxed into, which can lie within the sheet, or at which the proposed paths stopped at over 2.2 Å from the middle on that side, if the way from there has the same top. A barrier is the path's top over that landing, so it leaves out the energy to get away again afterwards. The binding energy is the free atom's and the empty sheet's, less that of the deepest minimum that counts, which needn't lie on the path. A height is over the sheet's middle plane, as that lies about the atom. The solid metal is hcp Sc.", "empty_sheet": {"cell": "W26Se48", "unstrained_lattice_constant_A": 3.299, "faces_are_alike": true, "widest_straight_channel_radius_to_the_nuclei_A": 3.27, "cell_moment_muB": {"r²SCAN+rVV10": 0.0, "HSE06+rVV10": 0.0, "rev-vdW-DF2": 0.0, "RPBE": 0.0}, "highest_filled_and_lowest_empty_level_from_the_upper_vacuum_eV": {"r²SCAN+rVV10": [-5.24, -4.92], "HSE06+rVV10": [-5.53, -4.79]}, "about": "This is the lowest form that was found from starts near the plain cut. One whose atoms have hopped to other sites could be lower.", "largest_move_as_the_opening_relaxed_A": 0.46}, "free_atom_moment_muB": {"r²SCAN+rVV10": 1.0, "HSE06+rVV10": 1.0, "rev-vdW-DF2": 1.0, "RPBE": 1.0}, "outcome": "A negative barrier means that those single points put the top's structure under the landing's, so that they show no barrier at that structure. In r²SCAN+rVV10 the opening holds the atom 5.5 eV more tightly than the perfect sheet does, so getting away costs more than passing.", "energies": {"barrier_from_above_eV": {"r²SCAN+rVV10": 0.02, "HSE06+rVV10": 0.0, "rev-vdW-DF2": -0.02, "RPBE": -0.03}, "binding_energy_eV": {"r²SCAN+rVV10": 7.1, "HSE06+rVV10": 6.87, "rev-vdW-DF2": 6.96, "RPBE": 6.5}, "top_over_the_free_atom_eV": {"r²SCAN+rVV10": -6.9, "HSE06+rVV10": -6.59, "rev-vdW-DF2": -6.53, "RPBE": -5.99}, "top_over_the_deepest_minimum_eV": {"r²SCAN+rVV10": 0.2, "HSE06+rVV10": 0.28, "rev-vdW-DF2": 0.43, "RPBE": 0.5}, "deepest_minimum_over_the_solid_metal_eV": {"r²SCAN+rVV10": -2.9}, "top_over_the_solid_metal_eV": {"r²SCAN+rVV10": -2.7}, "deepest_minimum_over_an_adatom_on_the_perfect_sheet_eV": {"r²SCAN+rVV10": -5.52, "HSE06+rVV10": -5.69, "rev-vdW-DF2": -5.47, "RPBE": -5.59}, "top_over_an_adatom_on_the_perfect_sheet_eV": {"r²SCAN+rVV10": -5.32, "HSE06+rVV10": -5.41, "rev-vdW-DF2": -5.04, "RPBE": -5.09}}, "agreement": {"barrier_from_above": "The 4 functionals span 0.05 eV, and differ in sign.", "binding_energy": "The 4 functionals span 0.60 eV (8% of r²SCAN+rVV10's value), and agree on the sign.", "top_over_the_free_atom": "The 4 functionals span 0.91 eV (13% of r²SCAN+rVV10's value), and agree on the sign."}, "landing_from_above": {"height_A": 1.19, "nearest_neighbours_A": {"Se": [2.59, 2.69, 2.75], "W": [2.97, 3.16, 3.19, 3.45]}, "guest_hirshfeld_moment_muB": 0.08, "guest_bader_charge_e": 1.63, "sheet_bonds_opened": ["Se–W from 2.66 to 3.73 Å", "Se–W from 2.68 to 4.00 Å"], "largest_move_of_a_sheet_atom_A": 1.26, "cell_moment_muB": {"r²SCAN+rVV10": 1.0, "HSE06+rVV10": 1.0, "rev-vdW-DF2": 1.0, "RPBE": 1.0}, "highest_filled_and_lowest_empty_level_from_the_upper_vacuum_eV": {"r²SCAN+rVV10": [-5.04, -4.69], "HSE06+rVV10": [-5.27, -4.6]}}, "deepest_minimum": {"height_A": -0.0, "nearest_neighbours_A": {"W": [3.01, 3.02, 3.24, 3.24, 3.47, 3.47]}, "guest_hirshfeld_moment_muB": 0.07, "guest_bader_charge_e": 1.57, "largest_move_of_a_sheet_atom_A": 0.32, "cell_moment_muB": {"r²SCAN+rVV10": 1.0, "HSE06+rVV10": 1.0, "rev-vdW-DF2": 1.0, "RPBE": 1.0}, "highest_filled_and_lowest_empty_level_from_the_upper_vacuum_eV": {"r²SCAN+rVV10": [-5.34, -5.11], "HSE06+rVV10": [-5.58, -5.08]}}, "top_of_the_path": {"height_A": 1.17, "nearest_neighbours_A": {"Se": [2.59, 2.79, 2.92], "W": [2.93, 3.12, 3.28]}, "guest_hirshfeld_moment_muB": 0.09, "guest_bader_charge_e": 1.62, "sheet_bonds_opened": ["Se–W from 2.66 to 3.21 Å", "Se–W from 2.68 to 4.04 Å"], "largest_move_of_a_sheet_atom_A": 1.31, "cell_moment_muB": {"r²SCAN+rVV10": 1.0, "HSE06+rVV10": 1.0, "rev-vdW-DF2": 1.0, "RPBE": 1.0}, "highest_filled_and_lowest_empty_level_from_the_upper_vacuum_eV": {"r²SCAN+rVV10": [-5.09, -4.81], "HSE06+rVV10": [-5.34, -4.67]}, "energy_of_bending_the_sheet_alone_eV": 0.83}, "path": {"about": "From above to below, in r²SCAN+rVV10, without the finer mesh. Energies count from the landing from above, and the images' include the smearing's entropy.", "steps": [{"minimum_eV": 0.0, "height_A": 1.19, "nearest_neighbours_A": {"Se": [2.59, 2.69, 2.75], "W": [2.97, 3.16, 3.19, 3.45]}}, {"hop": "climbed", "top_eV": 0.02, "images_height_A": [1.19, 1.17, 0.82, 0.37, 0.0], "images_eV": [0.0, 0.02, 0.01, -0.1, -0.19], "images_cell_moment_muB": [1.0, 1.0, 1.0, 1.0, 1.0]}, {"minimum_eV": -0.19, "height_A": 0.0, "nearest_neighbours_A": {"W": [3.13, 3.13, 3.15, 3.15, 3.17, 3.17]}}, {"hop": "a copy of another by symmetry", "top_eV": 0.02, "images_height_A": [-0.0, -0.37, -0.82, -1.17, -1.19], "images_eV": [-0.19, -0.1, 0.01, 0.02, 0.0], "images_cell_moment_muB": [1.0, 1.0, 1.0, 1.0, 1.0]}, {"minimum_eV": 0.0, "height_A": -1.19, "nearest_neighbours_A": {"Se": [2.59, 2.69, 2.75], "W": [2.97, 3.16, 3.19, 3.45]}}], "crosses_this_far_from_the_axis_A": 0.0}, "structures": {"about": "Cartesian positions in Å, from r²SCAN+rVV10, of the guest and of 24 of the sheet's atoms about its way.", "cell": [[14.846, 8.572, 0.0], [-14.846, 8.572, 0.0], [0.0, 0.0, 17.0]], "empty": ["W 3.24 -0.38 0.00", "Se 4.90 -1.01 1.70", "Se 4.90 -1.01 -1.70", "Se -2.94 1.70 1.58", "Se -2.94 1.70 -1.58", "W -1.34 2.98 0.00", "Se -1.60 4.74 1.70", "Se -1.60 4.74 -1.70", "W 1.35 2.98 0.00", "Se 2.91 1.67 1.58", "Se 2.91 1.67 -1.58", "Se 1.60 4.74 1.71", "Se 1.60 4.74 -1.71", "W 4.78 2.75 0.00", "W -1.91 -2.66 0.00", "Se 0.01 -3.35 1.58", "Se 0.01 -3.35 -1.58", "W 1.95 -2.62 0.00", "Se 3.32 -3.74 1.70", "Se 3.32 -3.74 -1.70", "Se -3.31 -3.75 -1.71", "Se -4.90 -0.99 1.70", "Se -4.90 -0.99 -1.70", "W -3.25 -0.33 0.00"], "landing_from_above": ["Sc 0.44 0.43 1.26", "W 3.26 -0.28 0.01", "Se 4.93 -0.97 1.69", "Se 4.91 -1.00 -1.71", "Se -2.08 1.20 1.81", "Se -2.98 1.67 -1.42", "W -1.20 2.87 0.03", "Se -1.59 4.67 1.66", "Se -1.57 4.64 -1.71", "W 1.36 2.92 -0.05", "Se 2.86 1.66 1.69", "Se 3.02 1.72 -1.61", "Se 1.61 4.72 1.64", "Se 1.59 4.73 -1.75", "W 4.78 2.76 0.00", "W -2.03 -2.59 0.12", "Se -0.04 -2.09 1.65", "Se -0.02 -3.43 -1.31", "W 1.95 -2.46 0.11", "Se 3.28 -3.73 1.71", "Se 3.23 -3.66 -1.68", "Se -3.31 -3.72 -1.69", "Se -4.95 -1.00 1.74", "Se -4.89 -1.00 -1.67", "W -3.23 -0.42 0.11"], "deepest_minimum": ["Sc 0.00 -0.36 0.00", "W 3.24 -0.37 0.00", "Se 4.93 -1.01 1.70", "Se 4.93 -1.01 -1.70", "Se -2.84 1.61 1.63", "Se -2.84 1.61 -1.63", "W -1.29 2.86 0.00", "Se -1.58 4.70 1.67", "Se -1.58 4.70 -1.67", "W 1.29 2.86 0.00", "Se 2.84 1.61 1.63", "Se 2.84 1.61 -1.63", "Se 1.58 4.70 1.67", "Se 1.58 4.70 -1.67", "W 4.71 2.70 0.00", "W -2.03 -2.59 0.00", "Se 0.00 -3.03 1.58", "Se 0.00 -3.04 -1.58", "W 2.03 -2.59 0.00", "Se 3.36 -3.74 1.73", "Se 3.36 -3.74 -1.73", "Se -3.36 -3.74 -1.73", "Se -4.93 -1.01 1.70", "Se -4.93 -1.01 -1.70", "W -3.24 -0.37 0.00"], "top_of_the_path": ["Sc 0.29 0.49 1.21", "W 3.25 -0.29 0.02", "Se 4.93 -0.97 1.70", "Se 4.91 -1.01 -1.69", "Se -2.44 1.41 1.72", "Se -2.96 1.66 -1.55", "W -1.25 2.89 -0.04", "Se -1.58 4.68 1.63", "Se -1.58 4.69 -1.74", "W 1.33 2.91 -0.07", "Se 2.79 1.63 1.70", "Se 3.00 1.70 -1.62", "Se 1.60 4.71 1.62", "Se 1.60 4.73 -1.76", "W 4.77 2.75 0.00", "W -2.02 -2.55 0.11", "Se -0.05 -2.05 1.66", "Se -0.01 -3.44 -1.30", "W 1.95 -2.46 0.13", "Se 3.28 -3.73 1.73", "Se 3.24 -3.66 -1.66", "Se -3.29 -3.71 -1.69", "Se -4.94 -1.00 1.71", "Se -4.92 -1.02 -1.69", "W -3.26 -0.38 0.04"]}, "run_times": ["relaxation with r²SCAN+rVV10 in our DFT code (3 atoms): 8 s on 8 vCPUs (AMD EPYC).", "starting structures, relaxed by the learned potential PET-MAD-S 1.6 (74 atoms): 56 s on 4 vCPUs (AMD EPYC).", "r²SCAN+rVV10 relaxations in our DFT code, with searches for lower electronic states, 22 runs (74 to 75 atoms): 374 to 1,868 s each on 16 vCPUs (AMD EPYC, Intel Xeon).", "a search for resting places and paths, by the learned potential PET-MAD-S 1.6 (75 atoms): 164 s on 8 vCPUs (AMD EPYC).", "r²SCAN+rVV10 climbing elastic band in our DFT code, with a search for lower electronic states at its top (75 atoms): 2,524 s on 16 vCPUs (Intel Xeon).", "single points in our DFT code, with searches for lower electronic states, by r²SCAN+rVV10, rev-vdW-DF2, RPBE, 6 runs (1 to 75 atoms): 42 to 1,707 s each on 16 vCPUs (AMD EPYC, AMD EPYC 9755, Intel Xeon).", "HSE06+rVV10 single point in our DFT code, started from r²SCAN+rVV10's, with searches for lower electronic states, 3 runs (75 atoms): 52 to 104 s each on one H100.", "single points in our DFT code, with searches for lower electronic states, by r²SCAN+rVV10 (74 atoms): 521 s on 16 vCPUs (AMD EPYC).", "HSE06+rVV10 single point in our DFT code, started from r²SCAN+rVV10's, with searches for lower electronic states, 2 runs (1 to 74 atoms): 17 to 120 s each on one H200.", "r²SCAN+rVV10 relaxation of the solid metal in our DFT code (2 atoms): 19 s on 8 vCPUs (AMD EPYC)."]}